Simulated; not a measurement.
{"formula": "BaGa2B2O7", "space_group": "Cmcm", "property": "electronic permittivity and Born charges", "method": {"name": "HSE06 perturbation theory, with the ions held, on the structure from r²SCAN", "program": "dft", "known_error": "In our tests of HSE06 on 19 crystals without moments, the electronic permittivity was typically 2% from the measured one, and at worst 35% too low."}, "notes": ["The indices and the reflectance, at normal incidence, hold well below the gap and above the vibrations, and the polarisability is by Clausius and Mossotti's relation. A single permittivity is a mean over directions, and the single index and the reflectance follow from the mean electronic permittivity. The principal indices are listed lowest first, and the birefringence is their spread.", "Tensors have x along a and y in the plane of a and b, and a Born tensor is that of the atom at its site's listed position, with a row for each direction of the field. An element's sites are numbered in the structure's order.", "The structure's stability wasn't tested in HSE06.", "The remaining notes are on the crystal's structure and ground state.", "The gap in r²SCAN is typically 20 to 30% too narrow, by our tests."], "values": {"electronic_permittivity": 2.93, "refractive_index": 1.71, "principal_refractive_indices": [1.663, 1.724, 1.743], "birefringence": 0.08, "reflectance_below_the_gap": 0.069, "electronic_polarisability_Å3_per_formula_unit": 13.9, "electronic_permittivity_tensor": [[2.97, 0, 0], [0, 3.04, 0], [0, 0, 2.77]], "born_charges_e": [{"site": "Ba", "mean": 2.7, "tensor": [[2.77, 0, 0], [0, 2.93, 0], [0, 0, 2.41]]}, {"site": "Ga", "mean": 2.85, "tensor": [[2.61, 0.18, 0], [0.1, 3.0, 0], [0, 0, 2.95]]}, {"site": "B", "mean": 2.23, "tensor": [[2.88, -0.42, 0], [0.32, 2.83, 0], [0, 0, 0.98]]}, {"site": "O1", "mean": -1.74, "tensor": [[-3.07, 0, 0], [0, -1.24, 0], [0, 0, -0.91]]}, {"site": "O2", "mean": -1.97, "tensor": [[-1.75, 0, 0], [0, -1.71, 0.12], [0, 0.16, -2.44]]}, {"site": "O3", "mean": -1.8, "tensor": [[-1.85, 0.27, 0], [0.07, -2.41, 0], [0, 0, -1.13]]}, {"site": "O4", "mean": -1.8, "tensor": [[-1.74, -0.47, 0], [-0.65, -2.55, 0], [0, 0, -1.1]]}]}, "structure": {"cell": {"a": 11.707, "b": 8.73, "c": 5.81}, "sites": [["Ba", "4c", 0, 0.195, 0.25], ["Ga", "8g", 0.2085, 0.9191, 0.25], ["B", "8g", 0.1114, 0.6068, 0.25], ["O", "4c", 0, 0.6662, 0.25], ["O", "8e", 0.1336, 0, 0], ["O", "8g", 0.1336, 0.4531, 0.25], ["O", "8g", 0.1989, 0.7083, 0.25]], "relaxed_in": "r²SCAN", "starting_structure": "a measured one from the Crystallography Open Database"}, "ground_state": {"method": "r²SCAN", "program": "dft", "energy_above_hull_meV_per_atom": 0, "magnetic_order": "none"}, "run_times": {"this_property": ["HSE06 single point (24 atoms, 8 k-points): 19 s on 16 vCPUs (AMD EPYC).", "HSE06 DFPT permittivity and Born charges with their ground state (24 atoms, 8 k-points): 4.4 min on 16 vCPUs (AMD EPYC).", "Together these used 75 vCPU-minutes."]}}